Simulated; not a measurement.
{"formula": "Hf5In3", "space_group": "P4/mmm", "property": "plasma frequency and Fermi velocity", "method": {"name": "r²SCAN", "program": "The DFT code and BoltzTraP2 26.3.1", "known_error": "In our tests on 28 metals, its plasma frequencies missed the measured ones by 13% in the median and were mostly too high, most of all in the magnets Fe and FeSn, at 1.7 and 2.6 times the measured."}, "notes": ["BoltzTraP2 interpolated the bands from 330 irreducible k-points. The sums over the Fermi surface are at 300 K, without spin–orbit coupling. The plasma frequency is Drude's, unscreened. All electrons are taken to have one mean free path λ, which isn't calculated. Correlations that make electrons heavier are left out."], "caution": "The crystal's structure or ground state is in some doubt; see the notes after the results.", "structure": {"cell": {"a": 3.114, "c": 18.023}, "sites": [["Hf", "1a", 0, 0, 0], ["Hf", "2g", 0, 0, 0.2503], ["Hf", "2h", 0.5, 0.5, 0.3701], ["In", "1b", 0, 0, 0.5], ["In", "2h", 0.5, 0.5, 0.1218]], "relaxed_in": "r²SCAN", "starting_structure": "a calculated one from the Alexandria database"}, "values": {"plasma_frequency_eV": 3.84, "rms_fermi_velocity_1e5_m_per_s": 3.98, "resistivity_times_mean_free_path_1e-16_ohm_m2": 14.4, "lowest_plasma_frequency_eV": 2.49, "highest_plasma_frequency_eV": 4.36, "resistivity_times_mean_free_path_along_best_axis_1e-16_ohm_m2": 11.1, "resistivity_times_mean_free_path_along_worst_axis_1e-16_ohm_m2": 33.8}, "ground_state": {"method": "r²SCAN", "program": "dft", "energy_above_hull_meV_per_atom": 0, "magnetic_order": "none"}, "notes_on_the_results": {"notes": ["The plasma frequency is 4.36 eV in the ab plane and 2.49 along c, with a root mean square of 3.84. On their own k-mesh, these sums have 0.78 states per eV and atom at the Fermi level.", "The resistivity times λ is 11.1 × 10⁻¹⁶ Ω m² in the ab plane and 33.8 along c, with a harmonic mean of 14.4.", "The remaining notes are on the crystal's structure and ground state.", "Learned potentials relaxed some other structures of this formula and put them higher, and DFT didn't calculate them, so one may still be lower."]}, "run_times": {"this_property": ["r²SCAN single point with band energies (8 atoms, 324 k-points, bands at 63 k-points): 19 s on 4 vCPUs (AMD EPYC).", "r²SCAN single point with band energies, 4 runs (8 atoms, 324 k-points): from 8 s (bands at 135 k-points) to 21 s (bands at 320 k-points) on 16 vCPUs (AMD EPYC), summing to 61 s.", "BoltzTraP2, band interpolation and Boltzmann transport, 3 runs (8 atoms, 6 bands): from 5 s (63 irreducible k-points) to 6 s (330 irreducible k-points) on 4 vCPUs (AMD EPYC), summing to 16 s.", "Together these used 19 vCPU-minutes."]}}